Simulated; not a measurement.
{"formula": "CsInCl2", "space_group": "C2/m", "property": "effective masses", "method": {"name": "r²SCAN+rVV10 without spin–orbit coupling or phonons, as the bare bands' conductivity masses, averaged over each edge's carriers at 300 K", "program": "The DFT code and BoltzTraP2 26.3.1", "known_error": "In our tests against HSE06 with spin–orbit coupling, r²SCAN's mean masses were 8% off for the electrons of 12 semiconductors and 13% off for the holes of nine, which were mostly too light."}, "notes": ["A carrier's mass is the harmonic mean over directions.", "The distance to the next band is the least at one k-point, among the states within 0.1 eV of the edge.", "Spin–orbit coupling on its heavy atoms can change the masses markedly.", "Coordinates of k are in the reciprocal axes of the conventional cell.", "The remaining notes are on the crystal's structure and ground state.", "The gap of a halide in r²SCAN+rVV10 is typically 25 to 35% too narrow, by our tests."], "structure": {"cell": {"a": 15.071, "b": 6.263, "c": 6.882, "beta": 119.35}, "sites": [["Cs", "4i", 0.1096, 0, 0.3799], ["In", "4i", 0.3725, 0, 0.1551], ["Cl", "4i", 0.1563, 0, 0.9283], ["Cl", "4i", 0.3618, 0, 0.7568]], "relaxed_in": "r²SCAN+rVV10", "starting_structure": "a calculated one from the Alexandria database"}, "values": {"electron_mass_mₑ": 0.85, "electron_masses_by_direction_mₑ": {"along b": 0.42, "at 23° from the normal to the bc plane": 1.0, "at 19° from [10−1]": 5.2}, "electron_density_of_states_mass_mₑ": 2.1, "effective_density_of_conduction_states_at_300_K_per_cm3": 7.4e+19, "conduction_bottom_at": "near k = (0.98, 0.42, −0.48)", "distance_to_the_next_conduction_band_eV": 0.34, "hole_mass_mₑ": 1.4, "hole_masses_by_direction_mₑ": {"along b": 0.76, "at 7° from c": 1.4, "at 7° from the normal to the bc plane": 6.5}, "hole_density_of_states_mass_mₑ": 2.3, "effective_density_of_valence_states_at_300_K_per_cm3": 9e+19, "valence_top_at": "near k = (0.98, 0.48, −0.48)", "distance_to_the_next_valence_band_eV": 0.44}, "ground_state": {"method": "r²SCAN+rVV10", "program": "dft", "energy_above_hull_meV_per_atom": 86, "magnetic_order": "none"}, "run_times": {"this_property": ["r²SCAN+rVV10 single point with band energies, 2 runs (8 atoms, 32 k-points): 8 s (bands at 2 k-points) and 22 s (bands at 58 k-points) on 4 vCPUs (Intel Xeon).", "r²SCAN+rVV10 single point with band energies, 5 runs (8 atoms, 32 k-points): from 9 s (bands at 179 k-points) to 24 s (bands at 273 k-points) on 16 vCPUs (Intel Xeon), summing to 80 s.", "BoltzTraP2, band interpolation and Boltzmann transport (8 atoms, 3 bands, 744 irreducible k-points): 35 s on 4 vCPUs (AMD EPYC).", "Together these used 26 vCPU-minutes."]}}